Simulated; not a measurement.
{"material": "amorphous Ga₀.₈Ti₀.₂O₁.₆ on 4H-SiC", "family": "amorphous insulators on GaN and silicon carbide", "design": {"channel": "4H-SiC", "host": "Ga", "guest": "Ti", "share": 0.2, "nitrogen": 0}, "what": "one periodic stack of amorphous Ga₀.₈Ti₀.₂O₁.₆ and 4H-SiC(0001), with two interfaces", "formula": "Ga32Ti8C120H24O76Si120", "method": "Quenched from the melt with the learned potential PET-MAD, and partly relaxed in r²SCAN with the channel's inner planes held. The barriers use this stack's line-up, HSE06 edges for the channel, and dielectric-dependent PBE0 edges for the vibrating glass. The channel is two mirrored halves, whose backs are capped with hydrogen and face each other across a gap.", "check_against_measurements": {"summary": "Barriers for holes were compared with 18 photoemission values from three groups, mostly of simple oxides on GaN. A change of insulator within one group's values was 0.63 eV off, against 1.03 eV for predicting no change, but among the metal oxides alone it was hardly better than predicting no change. Barriers for electrons failed the same check (1.6 eV off, no better than no change), and oxynitrides, the interface's own dipole and the other properties are unchecked.", "properties": {"barrier for holes": {"bar": "missed, with an error in a change of 0.63 eV, where 0.5 was allowed and predicting no change gives 1.03", "least_change_taken_as_resolved": "0.65 eV"}}, "failed": {"barrier for electrons": "an error in a change of 1.63 eV, against a bar of 0.50 and 1.60 for predicting no change"}}, "known_limit": "Against 12 measured cases on GaN and SiC, ten of this method's conduction edges were within about 0.8 eV, as often high as low. MgO's was about 3 eV too low, and that of an oxide of Al and Ti 1.5 eV too high. So a change in the barrier for electrons between insulators was no better than predicting none.", "caveats": ["By our own rule, a cell is partly crystallised if its cations' strongest Bragg peak is over half a perfect crystal's. Glassy ones have 0.15 to 0.4 of it, and some lie between.", "The hybrid's gaps of these glasses can miss those of real films by about 2 eV either way. Silica's is 9.9 eV against a measured 8.9 (Afanas'ev and Stesmans, 2000), and MgO's barriers on GaN are 2.3 eV for holes and 0.1 for electrons, against a measured 1.2 and 2.8 (Supardan and colleagues, 2019)."], "quench_ps": 13.8, "partly_crystallised": false, "strongest_bragg_peak_of_the_cations": 0.497, "barriers_ev": {"electrons": -0.234, "holes": 2.107}, "r2scan_gap_at_one_k_point_ev": 2.243, "largest_force_left_ev_angstrom": 0.04, "structure_from_learned_potential": {"lattice_angstrom": [[9.228, 5.328, 0.0], [-9.228, 5.328, 0.0], [0.0, 0.0, 45.37]], "sites_fractional": [["Si", 0.0015, 0.4969, 0.6034], ["Si", 0.1679, 0.8334, 0.6043], ["Si", 0.0021, 0.9999, 0.605], ["Si", 0.1693, 0.3374, 0.6043], ["Si", 0.3359, 0.6684, 0.605], ["Si", 0.3333, 0.1695, 0.6029], ["Si", 0.5022, 0.503, 0.6033], ["Si", 0.666, 0.8346, 0.6051], ["Si", 0.5006, 0.0026, 0.6028], ["Si", 0.6629, 0.3327, 0.6039], ["Si", 0.8372, 0.665, 0.6052], ["Si", 0.8355, 0.1686, 0.6034], ["C", 0.1689, 0.6671, 0.5907], ["C", 0.3332, 0.001, 0.5899], ["C", 0.1664, 0.1684, 0.5904], ["C", 0.3361, 0.5037, 0.5901], ["C", 0.5004, 0.8345, 0.5903], ["C", 0.4991, 0.3351, 0.5893], ["C", 0.6716, 0.67, 0.5911], ["C", 0.8341, 0.9988, 0.5909], ["C", 0.6671, 0.1685, 0.5897], ["C", 0.8337, 0.4982, 0.5906], ["C", 0.001, 0.8322, 0.5908], ["C", 0.002, 0.3332, 0.5895], ["Si", 0.1673, 0.6669, 0.5488], ["Si", 0.333, 0.9999, 0.5484], ["Si", 0.1663, 0.167, 0.5487], ["Si", 0.3337, 0.5008, 0.5486], ["Si", 0.4999, 0.8332, 0.5487], ["Si", 0.4997, 0.3336, 0.5482], ["Si", 0.6681, 0.6678, 0.549], ["Si", 0.8333, 0.9993, 0.549], ["Si", 0.6667, 0.1672, 0.5484], ["Si", 0.8333, 0.4996, 0.5488], ["Si", 0.9998, 0.8328, 0.549], ["Si", 0.0003, 0.3332, 0.5484], ["C", 0.1667, 0.5, 0.5348], ["C", 0.3333, 0.8333, 0.5348], ["C", 0.1667, 1.0, 0.5348], ["C", 0.3333, 0.3333, 0.5348], ["C", 0.5, 0.6667, 0.5348], ["C", 0.5, 0.1667, 0.5348], ["C", 0.6667, 0.5, 0.5348], ["C", 0.8333, 0.8333, 0.5348], ["C", 0.6667, 1.0, 0.5348], ["C", 0.8333, 0.3333, 0.5348], ["C", 0.0, 0.6667, 0.5348], ["C", 0.0, 0.1667, 0.5348], ["Si", 0.1667, 0.5, 0.493], ["Si", 0.3333, 0.8333, 0.493], ["Si", 0.1667, 1.0, 0.493], ["Si", 0.3333, 0.3333, 0.493], ["Si", 0.5, 0.6667, 0.493], ["Si", 0.5, 0.1667, 0.493], ["Si", 0.6667, 0.5, 0.493], ["Si", 0.8333, 0.8333, 0.493], ["Si", 0.6667, 1.0, 0.493], ["Si", 0.8333, 0.3333, 0.493], ["Si", 0.0, 0.6667, 0.493], ["Si", 0.0, 0.1667, 0.493], ["C", 0.1667, 0.6667, 0.4791], ["C", 0.3333, 0.0, 0.4791], ["C", 0.1667, 0.1667, 0.4791], ["C", 0.3333, 0.5, 0.4791], ["C", 0.5, 0.8333, 0.4791], ["C", 0.5, 0.3333, 0.4791], ["C", 0.6667, 0.6667, 0.4791], ["C", 0.8333, 0.0, 0.4791], ["C", 0.6667, 0.1667, 0.4791], ["C", 0.8333, 0.5, 0.4791], ["C", 0.0, 0.8333, 0.4791], ["C", 0.0, 0.3333, 0.4791], ["Si", 0.1667, 0.6667, 0.4375], ["Si", 0.3333, 0.0, 0.4375], ["Si", 0.1667, 0.1667, 0.4375], ["Si", 0.3333, 0.5, 0.4375], ["Si", 0.5, 0.8333, 0.4375], ["Si", 0.5, 0.3333, 0.4375], ["Si", 0.6667, 0.6667, 0.4375], ["Si", 0.8333, 0.0, 0.4375], ["Si", 0.6667, 0.1667, 0.4375], ["Si", 0.8333, 0.5, 0.4375], ["Si", 0.0, 0.8333, 0.4375], ["Si", 0.0, 0.3333, 0.4375], ["C", 1.0, 0.5, 0.4238], ["C", 0.1667, 0.8333, 0.4238], ["C", 0.0, 0.0, 0.4238], ["C", 0.1667, 0.3333, 0.4238], ["C", 0.3333, 0.6667, 0.4238], ["C", 0.3333, 0.1667, 0.4238], ["C", 0.5, 0.5, 0.4238], ["C", 0.6667, 0.8333, 0.4238], ["C", 0.5, 1.0, 0.4238], ["C", 0.6667, 0.3333, 0.4238], ["C", 0.8333, 0.6667, 0.4238], ["C", 0.8333, 0.1667, 0.4238], ["Si", 1.0, 0.5, 0.382], ["Si", 0.1667, 0.8333, 0.382], ["Si", 0.0, 0.0, 0.382], ["Si", 0.1667, 0.3333, 0.382], ["Si", 0.3333, 0.6667, 0.382], ["Si", 0.3333, 0.1667, 0.382], ["Si", 0.5, 0.5, 0.382], ["Si", 0.6667, 0.8333, 0.382], ["Si", 0.5, 1.0, 0.382], ["Si", 0.6667, 0.3333, 0.382], ["Si", 0.8333, 0.6667, 0.382], ["Si", 0.8333, 0.1667, 0.382], ["C", 0.1667, 0.6667, 0.3681], ["C", 0.3333, 0.0, 0.3681], ["C", 0.1667, 0.1667, 0.3681], ["C", 0.3333, 0.5, 0.3681], ["C", 0.5, 0.8333, 0.3681], ["C", 0.5, 0.3333, 0.3681], ["C", 0.6667, 0.6667, 0.3681], ["C", 0.8333, 0.0, 0.3681], ["C", 0.6667, 0.1667, 0.3681], ["C", 0.8333, 0.5, 0.3681], ["C", 0.0, 0.8333, 0.3681], ["C", 0.0, 0.3333, 0.3681], ["H", 0.1667, 0.6667, 0.3445], ["H", 0.3333, 0.0, 0.3445], ["H", 0.1667, 0.1667, 0.3445], ["H", 0.3333, 0.5, 0.3445], ["H", 0.5, 0.8333, 0.3445], ["H", 0.5, 0.3333, 0.3445], ["H", 0.6667, 0.6667, 0.3445], ["H", 0.8333, 0.0, 0.3445], ["H", 0.6667, 0.1667, 0.3445], ["H", 0.8333, 0.5, 0.3445], ["H", 0.0, 0.8333, 0.3445], ["H", 0.0, 0.3333, 0.3445], ["Si", 0.9956, 0.5025, 0.0026], ["Si", 0.1649, 0.8402, 0.0001], ["Si", 0.9928, 0.9974, 0.0001], ["Si", 0.1604, 0.3349, 0.9999], ["Si", 0.3262, 0.6659, 0.999], ["Si", 0.3323, 0.1692, 0.0009], ["Si", 0.4949, 0.5009, 0.9997], ["Si", 0.6631, 0.836, 0.9987], ["Si", 0.4963, 0.9972, 0.999], ["Si", 0.6646, 0.3406, 0.9994], ["Si", 0.8322, 0.6679, 0.0007], ["Si", 0.8315, 0.1693, 0.9995], ["C", 0.1648, 0.6716, 0.0138], ["C", 0.3333, 0.0025, 0.0139], ["C", 0.1623, 0.1667, 0.0127], ["C", 0.3285, 0.5015, 0.0135], ["C", 0.4951, 0.8314, 0.013], ["C", 0.4975, 0.3357, 0.0142], ["C", 0.6641, 0.6689, 0.0128], ["C", 0.8295, 0.001, 0.014], ["C", 0.6624, 0.1687, 0.012], ["C", 0.8291, 0.5013, 0.0151], ["C", 0.9977, 0.8352, 0.0145], ["C", 0.9961, 0.3346, 0.0148], ["Si", 0.167, 0.668, 0.0555], ["Si", 0.3337, 0.0004, 0.0555], ["Si", 0.1657, 0.1667, 0.0551], ["Si", 0.3325, 0.5005, 0.0552], ["Si", 0.4991, 0.8327, 0.055], ["Si", 0.4999, 0.3338, 0.0556], ["Si", 0.6662, 0.6673, 0.055], ["Si", 0.8326, 0.9999, 0.0553], ["Si", 0.6657, 0.1671, 0.0547], ["Si", 0.8321, 0.4999, 0.0561], ["Si", 0.9997, 0.8337, 0.0557], ["Si", 0.9993, 0.3331, 0.0558], ["C", 0.1667, 0.5, 0.0693], ["C", 0.3333, 0.8333, 0.0693], ["C", 0.1667, 1.0, 0.0693], ["C", 0.3333, 0.3333, 0.0693], ["C", 0.5, 0.6667, 0.0693], ["C", 0.5, 0.1667, 0.0693], ["C", 0.6667, 0.5, 0.0693], ["C", 0.8333, 0.8333, 0.0693], ["C", 0.6667, 1.0, 0.0693], ["C", 0.8333, 0.3333, 0.0693], ["C", 0.0, 0.6667, 0.0693], ["C", 0.0, 0.1667, 0.0693], ["Si", 0.1667, 0.5, 0.111], ["Si", 0.3333, 0.8333, 0.111], ["Si", 0.1667, 1.0, 0.111], ["Si", 0.3333, 0.3333, 0.111], ["Si", 0.5, 0.6667, 0.111], ["Si", 0.5, 0.1667, 0.111], ["Si", 0.6667, 0.5, 0.111], ["Si", 0.8333, 0.8333, 0.111], ["Si", 0.6667, 1.0, 0.111], ["Si", 0.8333, 0.3333, 0.111], ["Si", 0.0, 0.6667, 0.111], ["Si", 0.0, 0.1667, 0.111], ["C", 0.1667, 0.6667, 0.1249], ["C", 0.3333, 0.0, 0.1249], ["C", 0.1667, 0.1667, 0.1249], ["C", 0.3333, 0.5, 0.1249], ["C", 0.5, 0.8333, 0.1249], ["C", 0.5, 0.3333, 0.1249], ["C", 0.6667, 0.6667, 0.1249], ["C", 0.8333, 0.0, 0.1249], ["C", 0.6667, 0.1667, 0.1249], ["C", 0.8333, 0.5, 0.1249], ["C", 0.0, 0.8333, 0.1249], ["C", 0.0, 0.3333, 0.1249], ["Si", 0.1667, 0.6667, 0.1665], ["Si", 0.3333, 0.0, 0.1665], ["Si", 0.1667, 0.1667, 0.1665], ["Si", 0.3333, 0.5, 0.1665], ["Si", 0.5, 0.8333, 0.1665], ["Si", 0.5, 0.3333, 0.1665], ["Si", 0.6667, 0.6667, 0.1665], ["Si", 0.8333, 0.0, 0.1665], ["Si", 0.6667, 0.1667, 0.1665], ["Si", 0.8333, 0.5, 0.1665], ["Si", 0.0, 0.8333, 0.1665], ["Si", 0.0, 0.3333, 0.1665], ["C", 1.0, 0.5, 0.1802], ["C", 0.1667, 0.8333, 0.1802], ["C", 0.0, 0.0, 0.1802], ["C", 0.1667, 0.3333, 0.1802], ["C", 0.3333, 0.6667, 0.1802], ["C", 0.3333, 0.1667, 0.1802], ["C", 0.5, 0.5, 0.1802], ["C", 0.6667, 0.8333, 0.1802], ["C", 0.5, 1.0, 0.1802], ["C", 0.6667, 0.3333, 0.1802], ["C", 0.8333, 0.6667, 0.1802], ["C", 0.8333, 0.1667, 0.1802], ["Si", 1.0, 0.5, 0.222], ["Si", 0.1667, 0.8333, 0.222], ["Si", 0.0, 0.0, 0.222], ["Si", 0.1667, 0.3333, 0.222], ["Si", 0.3333, 0.6667, 0.222], ["Si", 0.3333, 0.1667, 0.222], ["Si", 0.5, 0.5, 0.222], ["Si", 0.6667, 0.8333, 0.222], ["Si", 0.5, 1.0, 0.222], ["Si", 0.6667, 0.3333, 0.222], ["Si", 0.8333, 0.6667, 0.222], ["Si", 0.8333, 0.1667, 0.222], ["C", 0.1667, 0.6667, 0.2359], ["C", 0.3333, 0.0, 0.2359], ["C", 0.1667, 0.1667, 0.2359], ["C", 0.3333, 0.5, 0.2359], ["C", 0.5, 0.8333, 0.2359], ["C", 0.5, 0.3333, 0.2359], ["C", 0.6667, 0.6667, 0.2359], ["C", 0.8333, 0.0, 0.2359], ["C", 0.6667, 0.1667, 0.2359], ["C", 0.8333, 0.5, 0.2359], ["C", 0.0, 0.8333, 0.2359], ["C", 0.0, 0.3333, 0.2359], ["H", 0.1667, 0.6667, 0.2595], ["H", 0.3333, 0.0, 0.2595], ["H", 0.1667, 0.1667, 0.2595], ["H", 0.3333, 0.5, 0.2595], ["H", 0.5, 0.8333, 0.2595], ["H", 0.5, 0.3333, 0.2595], ["H", 0.6667, 0.6667, 0.2595], ["H", 0.8333, 0.0, 0.2595], ["H", 0.6667, 0.1667, 0.2595], ["H", 0.8333, 0.5, 0.2595], ["H", 0.0, 0.8333, 0.2595], ["H", 0.0, 0.3333, 0.2595], ["O", 0.4799, 0.8476, 0.6888], ["O", 0.5052, 0.7428, 0.9058], ["Ga", 0.9625, 0.4811, 0.8228], ["O", 0.4302, 0.6642, 0.7991], ["Ga", 0.4328, 0.805, 0.9338], ["O", 0.3153, 0.2685, 0.7443], ["O", 0.9506, 0.6794, 0.9172], ["Ga", 0.8256, 0.7468, 0.8316], ["O", 0.6377, 0.3318, 0.6395], ["O", 0.2982, 0.8278, 0.8202], ["Ti", 0.2568, 0.6853, 0.7973], ["O", 0.5083, 0.338, 0.6887], ["O", 0.9819, 0.457, 0.9168], ["O", 0.1437, 0.6521, 0.6844], ["Ga", 0.0076, 0.8396, 0.9416], ["O", 0.0347, 0.3422, 0.6897], ["O", 0.0762, 0.6478, 0.7802], ["O", 0.7962, 0.4884, 0.6884], ["O", 0.2688, 0.031, 0.8594], ["Ga", 0.1866, 0.3648, 0.8382], ["Ga", 0.6727, 0.5918, 0.7654], ["O", 0.7476, 0.441, 0.9027], ["O", 0.1012, 0.9628, 0.9083], ["O", 0.1397, 0.4892, 0.8155], ["Ga", 0.5112, 0.7534, 0.763], ["O", 0.3905, 0.1102, 0.7913], ["Ga", 0.9989, 0.0328, 0.885], ["O", 0.9939, 0.5068, 0.9669], ["O", 0.3458, 0.517, 0.6913], ["Ga", 0.4868, 0.1697, 0.6641], ["O", 0.8565, 0.0227, 0.9069], ["Ti", 0.6791, 0.3233, 0.7166], ["O", 0.6241, 0.6308, 0.689], ["O", 0.3629, 0.5044, 0.853], ["Ga", 0.6813, 0.4428, 0.8266], ["O", 0.8398, 0.3665, 0.7356], ["Ga", 0.2754, 0.9882, 0.8222], ["O", 0.482, 0.4291, 0.9047], ["O", 0.3403, 0.6718, 0.642], ["Ga", 0.1671, 0.083, 0.7328], ["O", 0.6479, 0.8397, 0.6417], ["O", 0.7715, 0.0188, 0.6932], ["O", 0.5389, 0.4486, 0.7976], ["Ga", 0.3913, 0.9959, 0.7592], ["O", 0.9719, 0.9763, 0.9635], ["Ga", 0.8972, 0.5029, 0.7636], ["O", 0.1083, 0.1016, 0.6957], ["O", 0.6633, 0.9232, 0.7499], ["Ga", 0.5013, 0.6878, 0.6696], ["O", 0.3445, 0.1733, 0.9645], ["Ti", 0.8511, 0.5087, 0.9383], ["Ti", 0.9514, 0.5417, 0.8821], ["Ga", 0.3019, 0.8296, 0.6711], ["O", 0.3683, 0.8078, 0.7629], ["O", 0.852, 0.6701, 0.9649], ["O", 0.5517, 0.1105, 0.7379], ["Ga", 0.6784, 0.0274, 0.6588], ["O", 0.3333, 0.1675, 0.6393], ["O", 0.6612, 0.8526, 0.9628], ["Ga", 0.6134, 0.0026, 0.716], ["O", 0.7358, 0.7414, 0.7946], ["O", 0.5034, 0.0099, 0.6394], ["Ga", 0.3706, 0.2755, 0.7844], ["O", 0.9075, 0.0776, 0.8006], ["O", 0.8395, 0.6443, 0.642], ["O", 0.0793, 0.1895, 0.8573], ["O", 0.5173, 0.5206, 0.6391], ["O", 0.2228, 0.2513, 0.8093], ["Ga", 0.4216, 0.5566, 0.8937], ["O", 0.636, 0.1642, 0.6863], ["Ga", 0.9623, 0.1556, 0.7006], ["O", 0.8012, 0.4039, 0.7979], ["Ti", 0.1395, 0.4766, 0.94], ["O", 0.8769, 0.5978, 0.8377], ["O", 0.8367, 0.1659, 0.964], ["O", 0.9338, 0.9158, 0.8507], ["O", 0.1682, 0.8355, 0.6407], ["O", 0.1783, 0.3579, 0.6397], ["Ga", 0.506, 0.5831, 0.8236], ["O", 0.6103, 0.4219, 0.7401], ["Ga", 0.0463, 0.0686, 0.8227], ["O", 0.484, 0.4905, 0.9643], ["Ga", 0.3617, 0.0339, 0.9406], ["O", 0.0133, 0.9973, 0.6406], ["O", 0.6712, 0.3716, 0.9631], ["Ga", 0.038, 0.8224, 0.7687], ["O", 0.3266, 0.8859, 0.9149], ["Ti", 0.6498, 0.507, 0.6666], ["O", 0.0894, 0.9238, 0.8049], ["O", 0.6504, 0.6062, 0.8477], ["Ga", 0.561, 0.3239, 0.8865], ["Ga", 0.4871, 0.3496, 0.9423], ["O", 0.4788, 0.9752, 0.9624], ["O", 0.9341, 0.3987, 0.8587], ["Ga", 0.9634, 0.5914, 0.6663], ["Ga", 0.823, 0.0088, 0.9448], ["O", 0.1174, 0.6979, 0.8716], ["O", 0.2083, 0.9377, 0.7446], ["O", 0.0102, 0.4918, 0.6393], ["O", 0.3074, 0.6579, 0.9618], ["Ti", 0.8634, 0.0199, 0.7639], ["O", 0.9856, 0.9535, 0.7509], ["O", 0.3143, 0.0077, 0.6832], ["O", 0.5661, 0.2898, 0.8485], ["O", 0.5205, 0.6024, 0.746], ["Ga", 0.1994, 0.8825, 0.8855], ["Ga", 0.1703, 0.032, 0.6629], ["O", 0.4798, 0.1981, 0.9182], ["O", 0.1494, 0.3429, 0.9641], ["O", 0.8682, 0.6562, 0.755], ["O", 0.8313, 0.1666, 0.6387], ["Ti", 0.1742, 0.4764, 0.6697], ["Ga", 0.4519, 0.4453, 0.7174], ["O", 0.9504, 0.172, 0.7409], ["O", 0.1707, 0.8696, 0.9641], ["O", 0.2384, 0.4825, 0.9097]]}, "structure_after_r2scan": {"lattice_angstrom": [[9.228, 5.328, 0.0], [-9.228, 5.328, 0.0], [0.0, 0.0, 45.37]], "sites_fractional": [["Si", 0.0017, 0.4955, 0.6038], ["Si", 0.1672, 0.833, 0.6043], ["Si", 0.0015, 0.9998, 0.6048], ["Si", 0.1695, 0.3364, 0.6039], ["Si", 0.3362, 0.6676, 0.6048], ["Si", 0.334, 0.169, 0.6031], ["Si", 0.5029, 0.5032, 0.6036], ["Si", 0.667, 0.8356, 0.6048], ["Si", 0.4996, 0.0007, 0.6032], ["Si", 0.663, 0.3326, 0.6041], ["Si", 0.8379, 0.6647, 0.605], ["Si", 0.835, 0.1677, 0.6037], ["C", 0.1685, 0.6666, 0.5911], ["C", 0.333, 0.0003, 0.5902], ["C", 0.1671, 0.1679, 0.5905], ["C", 0.3365, 0.5029, 0.5902], ["C", 0.5002, 0.8339, 0.5903], ["C", 0.4992, 0.3351, 0.5897], ["C", 0.6719, 0.6698, 0.5912], ["C", 0.8345, 0.9995, 0.5907], ["C", 0.6662, 0.1675, 0.5902], ["C", 0.8341, 0.4975, 0.5908], ["C", 0.001, 0.8321, 0.5907], ["C", 0.0018, 0.3323, 0.5897], ["Si", 0.1672, 0.6668, 0.5489], ["Si", 0.3331, 0.9998, 0.5485], ["Si", 0.1665, 0.167, 0.5487], ["Si", 0.3339, 0.5007, 0.5486], ["Si", 0.4998, 0.8332, 0.5486], ["Si", 0.4995, 0.3336, 0.5483], ["Si", 0.6682, 0.6678, 0.549], ["Si", 0.8335, 0.9994, 0.5489], ["Si", 0.6665, 0.167, 0.5486], ["Si", 0.8333, 0.4993, 0.5488], ["Si", 0.9998, 0.8327, 0.5489], ["Si", 0.0002, 0.3329, 0.5484], ["C", 0.1667, 0.5, 0.5348], ["C", 0.3333, 0.8333, 0.5348], ["C", 0.1667, 1.0, 0.5348], ["C", 0.3333, 0.3333, 0.5348], ["C", 0.5, 0.6667, 0.5348], ["C", 0.5, 0.1667, 0.5348], ["C", 0.6667, 0.5, 0.5348], ["C", 0.8333, 0.8333, 0.5348], ["C", 0.6667, 1.0, 0.5348], ["C", 0.8333, 0.3333, 0.5348], ["C", 0.0, 0.6667, 0.5348], ["C", 0.0, 0.1667, 0.5348], ["Si", 0.1667, 0.5, 0.493], ["Si", 0.3333, 0.8333, 0.493], ["Si", 0.1667, 1.0, 0.493], ["Si", 0.3333, 0.3333, 0.493], ["Si", 0.5, 0.6667, 0.493], ["Si", 0.5, 0.1667, 0.493], ["Si", 0.6667, 0.5, 0.493], ["Si", 0.8333, 0.8333, 0.493], ["Si", 0.6667, 1.0, 0.493], ["Si", 0.8333, 0.3333, 0.493], ["Si", 0.0, 0.6667, 0.493], ["Si", 0.0, 0.1667, 0.493], ["C", 0.1667, 0.6667, 0.4791], ["C", 0.3333, 0.0, 0.4791], ["C", 0.1667, 0.1667, 0.4791], ["C", 0.3333, 0.5, 0.4791], ["C", 0.5, 0.8333, 0.4791], ["C", 0.5, 0.3333, 0.4791], ["C", 0.6667, 0.6667, 0.4791], ["C", 0.8333, 0.0, 0.4791], ["C", 0.6667, 0.1667, 0.4791], ["C", 0.8333, 0.5, 0.4791], ["C", 0.0, 0.8333, 0.4791], ["C", 0.0, 0.3333, 0.4791], ["Si", 0.1667, 0.6667, 0.4375], ["Si", 0.3333, 0.0, 0.4375], ["Si", 0.1667, 0.1667, 0.4375], ["Si", 0.3333, 0.5, 0.4375], ["Si", 0.5, 0.8333, 0.4375], ["Si", 0.5, 0.3333, 0.4375], ["Si", 0.6667, 0.6667, 0.4375], ["Si", 0.8333, 0.0, 0.4375], ["Si", 0.6667, 0.1667, 0.4375], ["Si", 0.8333, 0.5, 0.4375], ["Si", 0.0, 0.8333, 0.4375], ["Si", 0.0, 0.3333, 0.4375], ["C", 1.0, 0.5, 0.4238], ["C", 0.1667, 0.8333, 0.4238], ["C", 0.0, 0.0, 0.4238], ["C", 0.1667, 0.3333, 0.4238], ["C", 0.3333, 0.6667, 0.4238], ["C", 0.3333, 0.1667, 0.4238], ["C", 0.5, 0.5, 0.4238], ["C", 0.6667, 0.8333, 0.4238], ["C", 0.5, 1.0, 0.4238], ["C", 0.6667, 0.3333, 0.4238], ["C", 0.8333, 0.6667, 0.4238], ["C", 0.8333, 0.1667, 0.4238], ["Si", 1.0, 0.5, 0.382], ["Si", 0.1667, 0.8333, 0.382], ["Si", 0.0, 0.0, 0.382], ["Si", 0.1667, 0.3333, 0.382], ["Si", 0.3333, 0.6667, 0.382], ["Si", 0.3333, 0.1667, 0.382], ["Si", 0.5, 0.5, 0.382], ["Si", 0.6667, 0.8333, 0.382], ["Si", 0.5, 1.0, 0.382], ["Si", 0.6667, 0.3333, 0.382], ["Si", 0.8333, 0.6667, 0.382], ["Si", 0.8333, 0.1667, 0.382], ["C", 0.1667, 0.6667, 0.3681], ["C", 0.3333, 0.0, 0.3681], ["C", 0.1667, 0.1667, 0.3681], ["C", 0.3333, 0.5, 0.3681], ["C", 0.5, 0.8333, 0.3681], ["C", 0.5, 0.3333, 0.3681], ["C", 0.6667, 0.6667, 0.3681], ["C", 0.8333, 0.0, 0.3681], ["C", 0.6667, 0.1667, 0.3681], ["C", 0.8333, 0.5, 0.3681], ["C", 0.0, 0.8333, 0.3681], ["C", 0.0, 0.3333, 0.3681], ["H", 0.1667, 0.6667, 0.3445], ["H", 0.3333, 0.0, 0.3445], ["H", 0.1667, 0.1667, 0.3445], ["H", 0.3333, 0.5, 0.3445], ["H", 0.5, 0.8333, 0.3445], ["H", 0.5, 0.3333, 0.3445], ["H", 0.6667, 0.6667, 0.3445], ["H", 0.8333, 0.0, 0.3445], ["H", 0.6667, 0.1667, 0.3445], ["H", 0.8333, 0.5, 0.3445], ["H", 0.0, 0.8333, 0.3445], ["H", 0.0, 0.3333, 0.3445], ["Si", 0.9983, 0.4999, 0.0024], ["Si", 0.1673, 0.8373, 0.0003], ["Si", 0.995, 0.994, 1.0], ["Si", 0.1626, 0.3321, 0.0002], ["Si", 0.3288, 0.6633, 0.9995], ["Si", 0.3342, 0.1661, 0.0008], ["Si", 0.4961, 0.4969, 0.9992], ["Si", 0.6633, 0.8332, 0.9985], ["Si", 0.4985, 0.9954, 0.9995], ["Si", 0.667, 0.3374, 0.9994], ["Si", 0.8341, 0.665, 0.0002], ["Si", 0.8335, 0.1658, 0.999], ["C", 0.1667, 0.669, 0.0137], ["C", 0.3348, 0.0, 0.0141], ["C", 0.164, 0.1639, 0.0126], ["C", 0.3308, 0.4989, 0.0136], ["C", 0.4969, 0.8294, 0.0133], ["C", 0.4994, 0.3331, 0.0141], ["C", 0.6654, 0.6664, 0.0121], ["C", 0.831, 0.9981, 0.0136], ["C", 0.6653, 0.1666, 0.0119], ["C", 0.8315, 0.4991, 0.0148], ["C", 0.9993, 0.8322, 0.0143], ["C", 0.9974, 0.3318, 0.0145], ["Si", 0.1671, 0.6675, 0.0555], ["Si", 0.3339, 1.0, 0.0556], ["Si", 0.1659, 0.1661, 0.0551], ["Si", 0.3329, 0.5, 0.0552], ["Si", 0.4993, 0.8322, 0.0552], ["Si", 0.5002, 0.3333, 0.0554], ["Si", 0.6664, 0.6669, 0.0547], ["Si", 0.8328, 0.9994, 0.0552], ["Si", 0.6663, 0.1669, 0.0547], ["Si", 0.8325, 0.4995, 0.0559], ["Si", 0.9998, 0.833, 0.0556], ["Si", 0.9992, 0.3325, 0.0557], ["C", 0.1667, 0.5, 0.0693], ["C", 0.3333, 0.8333, 0.0693], ["C", 0.1667, 1.0, 0.0693], ["C", 0.3333, 0.3333, 0.0693], ["C", 0.5, 0.6667, 0.0693], ["C", 0.5, 0.1667, 0.0693], ["C", 0.6667, 0.5, 0.0693], ["C", 0.8333, 0.8333, 0.0693], ["C", 0.6667, 1.0, 0.0693], ["C", 0.8333, 0.3333, 0.0693], ["C", 0.0, 0.6667, 0.0693], ["C", 0.0, 0.1667, 0.0693], ["Si", 0.1667, 0.5, 0.111], ["Si", 0.3333, 0.8333, 0.111], ["Si", 0.1667, 1.0, 0.111], ["Si", 0.3333, 0.3333, 0.111], ["Si", 0.5, 0.6667, 0.111], ["Si", 0.5, 0.1667, 0.111], ["Si", 0.6667, 0.5, 0.111], ["Si", 0.8333, 0.8333, 0.111], ["Si", 0.6667, 1.0, 0.111], ["Si", 0.8333, 0.3333, 0.111], ["Si", 0.0, 0.6667, 0.111], ["Si", 0.0, 0.1667, 0.111], ["C", 0.1667, 0.6667, 0.1249], ["C", 0.3333, 0.0, 0.1249], ["C", 0.1667, 0.1667, 0.1249], ["C", 0.3333, 0.5, 0.1249], ["C", 0.5, 0.8333, 0.1249], ["C", 0.5, 0.3333, 0.1249], ["C", 0.6667, 0.6667, 0.1249], ["C", 0.8333, 0.0, 0.1249], ["C", 0.6667, 0.1667, 0.1249], ["C", 0.8333, 0.5, 0.1249], ["C", 0.0, 0.8333, 0.1249], ["C", 0.0, 0.3333, 0.1249], ["Si", 0.1667, 0.6667, 0.1665], ["Si", 0.3333, 0.0, 0.1665], ["Si", 0.1667, 0.1667, 0.1665], ["Si", 0.3333, 0.5, 0.1665], ["Si", 0.5, 0.8333, 0.1665], ["Si", 0.5, 0.3333, 0.1665], ["Si", 0.6667, 0.6667, 0.1665], ["Si", 0.8333, 0.0, 0.1665], ["Si", 0.6667, 0.1667, 0.1665], ["Si", 0.8333, 0.5, 0.1665], ["Si", 0.0, 0.8333, 0.1665], ["Si", 0.0, 0.3333, 0.1665], ["C", 1.0, 0.5, 0.1802], ["C", 0.1667, 0.8333, 0.1802], ["C", 0.0, 0.0, 0.1802], ["C", 0.1667, 0.3333, 0.1802], ["C", 0.3333, 0.6667, 0.1802], ["C", 0.3333, 0.1667, 0.1802], ["C", 0.5, 0.5, 0.1802], ["C", 0.6667, 0.8333, 0.1802], ["C", 0.5, 1.0, 0.1802], ["C", 0.6667, 0.3333, 0.1802], ["C", 0.8333, 0.6667, 0.1802], ["C", 0.8333, 0.1667, 0.1802], ["Si", 1.0, 0.5, 0.222], ["Si", 0.1667, 0.8333, 0.222], ["Si", 0.0, 0.0, 0.222], ["Si", 0.1667, 0.3333, 0.222], ["Si", 0.3333, 0.6667, 0.222], ["Si", 0.3333, 0.1667, 0.222], ["Si", 0.5, 0.5, 0.222], ["Si", 0.6667, 0.8333, 0.222], ["Si", 0.5, 1.0, 0.222], ["Si", 0.6667, 0.3333, 0.222], ["Si", 0.8333, 0.6667, 0.222], ["Si", 0.8333, 0.1667, 0.222], ["C", 0.1667, 0.6667, 0.2359], ["C", 0.3333, 0.0, 0.2359], ["C", 0.1667, 0.1667, 0.2359], ["C", 0.3333, 0.5, 0.2359], ["C", 0.5, 0.8333, 0.2359], ["C", 0.5, 0.3333, 0.2359], ["C", 0.6667, 0.6667, 0.2359], ["C", 0.8333, 0.0, 0.2359], ["C", 0.6667, 0.1667, 0.2359], ["C", 0.8333, 0.5, 0.2359], ["C", 0.0, 0.8333, 0.2359], ["C", 0.0, 0.3333, 0.2359], ["H", 0.1667, 0.6667, 0.2595], ["H", 0.3333, 0.0, 0.2595], ["H", 0.1667, 0.1667, 0.2595], ["H", 0.3333, 0.5, 0.2595], ["H", 0.5, 0.8333, 0.2595], ["H", 0.5, 0.3333, 0.2595], ["H", 0.6667, 0.6667, 0.2595], ["H", 0.8333, 0.0, 0.2595], ["H", 0.6667, 0.1667, 0.2595], ["H", 0.8333, 0.5, 0.2595], ["H", 0.0, 0.8333, 0.2595], ["H", 0.0, 0.3333, 0.2595], ["O", 0.4883, 0.8366, 0.6886], ["O", 0.5143, 0.7313, 0.9062], ["Ga", 0.9821, 0.4553, 0.8221], ["O", 0.4442, 0.6226, 0.7987], ["Ga", 0.4556, 0.8026, 0.9357], ["O", 0.3258, 0.2379, 0.743], ["O", 0.9558, 0.6654, 0.9169], ["Ga", 0.8439, 0.7199, 0.8289], ["O", 0.638, 0.3339, 0.6399], ["O", 0.3146, 0.7928, 0.8196], ["Ti", 0.273, 0.6497, 0.7966], ["O", 0.5168, 0.3436, 0.6898], ["O", 0.9931, 0.4443, 0.917], ["O", 0.1529, 0.6512, 0.6842], ["Ga", 0.0096, 0.8275, 0.9415], ["O", 0.0509, 0.3286, 0.6912], ["O", 0.0919, 0.6081, 0.7805], ["O", 0.8098, 0.4927, 0.6887], ["O", 0.2751, 0.0018, 0.8576], ["Ga", 0.2012, 0.3326, 0.8383], ["Ga", 0.6896, 0.5532, 0.764], ["O", 0.7623, 0.422, 0.9017], ["O", 0.1115, 0.9461, 0.9081], ["O", 0.1563, 0.4551, 0.8156], ["Ga", 0.5268, 0.7097, 0.763], ["O", 0.4003, 0.0728, 0.7903], ["Ga", 0.0019, 0.0047, 0.8843], ["O", 0.0009, 0.5033, 0.9666], ["O", 0.3502, 0.5074, 0.6911], ["Ga", 0.4886, 0.1726, 0.6647], ["O", 0.8616, 0.9964, 0.9067], ["Ti", 0.712, 0.3189, 0.7143], ["O", 0.6427, 0.6441, 0.687], ["O", 0.3751, 0.4726, 0.8542], ["Ga", 0.6994, 0.4125, 0.826], ["O", 0.8725, 0.3474, 0.7317], ["Ga", 0.2865, 0.9494, 0.8213], ["O", 0.5057, 0.4264, 0.905], ["O", 0.3424, 0.67, 0.6421], ["Ga", 0.1906, 0.0477, 0.7291], ["O", 0.6507, 0.8423, 0.6412], ["O", 0.7805, 0.0164, 0.6925], ["O", 0.551, 0.4135, 0.7975], ["Ga", 0.4091, 0.9587, 0.7588], ["O", 0.9731, 0.9679, 0.9633], ["Ga", 0.9124, 0.4671, 0.7626], ["O", 0.1153, 0.0834, 0.6955], ["O", 0.6799, 0.8725, 0.7484], ["Ga", 0.5082, 0.6817, 0.667], ["O", 0.3487, 0.1665, 0.9644], ["Ti", 0.8589, 0.4985, 0.9379], ["Ti", 0.9621, 0.5185, 0.8815], ["Ga", 0.3138, 0.8287, 0.671], ["O", 0.386, 0.7689, 0.7627], ["O", 0.8555, 0.6641, 0.9643], ["O", 0.5724, 0.0697, 0.7388], ["Ga", 0.6791, 0.0304, 0.6598], ["O", 0.3339, 0.1642, 0.6398], ["O", 0.6576, 0.8501, 0.9621], ["Ga", 0.6268, 0.9597, 0.7182], ["O", 0.7593, 0.7133, 0.7909], ["O", 0.4981, 0.0032, 0.6402], ["Ga", 0.3859, 0.2412, 0.7833], ["O", 0.9226, 0.0362, 0.8002], ["O", 0.8438, 0.645, 0.6419], ["O", 0.0898, 0.1592, 0.8568], ["O", 0.5192, 0.5227, 0.6397], ["O", 0.2402, 0.219, 0.8092], ["Ga", 0.4335, 0.5447, 0.8949], ["O", 0.6389, 0.166, 0.6852], ["Ga", 0.9731, 0.1402, 0.7019], ["O", 0.8194, 0.3718, 0.7974], ["Ti", 0.1536, 0.475, 0.9403], ["O", 0.8943, 0.571, 0.836], ["O", 0.8395, 0.159, 0.9633], ["O", 0.9463, 0.8844, 0.8503], ["O", 0.1671, 0.8357, 0.6413], ["O", 0.1798, 0.356, 0.6395], ["Ga", 0.5119, 0.5384, 0.8243], ["O", 0.6415, 0.38, 0.744], ["Ga", 0.0653, 0.0365, 0.8228], ["O", 0.4846, 0.4815, 0.9639], ["Ga", 0.3627, 0.0219, 0.9409], ["O", 0.0127, 0.9969, 0.6404], ["O", 0.6755, 0.366, 0.9629], ["Ga", 0.054, 0.7922, 0.7671], ["O", 0.3393, 0.8742, 0.9157], ["Ti", 0.6609, 0.5131, 0.6669], ["O", 0.0996, 0.8841, 0.8042], ["O", 0.6695, 0.5812, 0.8454], ["Ga", 0.5729, 0.3095, 0.887], ["Ga", 0.4931, 0.3401, 0.9426], ["O", 0.4834, 0.9728, 0.9631], ["O", 0.9517, 0.377, 0.8586], ["Ga", 0.9754, 0.5996, 0.6656], ["Ga", 0.8296, 0.003, 0.9445], ["O", 0.1291, 0.6782, 0.8728], ["O", 0.2273, 0.9023, 0.7436], ["O", 0.0125, 0.4894, 0.6399], ["O", 0.3157, 0.6546, 0.9621], ["Ti", 0.8792, 0.9779, 0.7636], ["O", 0.0105, 0.9274, 0.7489], ["O", 0.3167, 0.0037, 0.6843], ["O", 0.5807, 0.2681, 0.8493], ["O", 0.5298, 0.5561, 0.7448], ["Ga", 0.2119, 0.8638, 0.8862], ["Ga", 0.1694, 0.0177, 0.6609], ["O", 0.4811, 0.1854, 0.9181], ["O", 0.1533, 0.3382, 0.9643], ["O", 0.8899, 0.6249, 0.7537], ["O", 0.8304, 0.1667, 0.639], ["Ti", 0.1758, 0.4688, 0.6698], ["Ga", 0.4283, 0.4137, 0.7158], ["O", 0.9509, 0.1353, 0.7421], ["O", 0.1742, 0.8643, 0.964], ["O", 0.2504, 0.4695, 0.9104]]}, "definitions": "The barrier for holes is the channel's valence edge less the insulator's, and that for electrons is the insulator's conduction edge less the channel's. By our own rule, the glass's valence edge passes over one filled level for every 20 anions, which in oxides usually puts it 0.2 to 0.7 eV under the highest, and with nitrogen can put it further. Its conduction edge passes over up to as many empty levels that are spread over fewer than ten atoms.", "run_times": ["r²SCAN and HSE06 on the channel's crystal (8 atoms): 8 s on 16 vCPUs (Intel Xeon).", "melt, quench and vibrations of the glass with PET-MAD, 6 runs (117 atoms): 940 to 2,335 s each on 4 vCPUs (AMD EPYC, Intel Xeon).", "r²SCAN relaxation of the glass in the DFT code, 6 runs (117 atoms): 275 to 607 s each on 16 vCPUs (Intel Xeon).", "levels of the glass in the DFT code, once with HSE06 and twice with dielectric-dependent PBE0, 6 runs (117 atoms): 354 to 518 s each on 16 vCPUs (AMD EPYC, Intel Xeon).", "melt and quench of the insulator on the channel with PET-MAD, 10 runs (284 atoms): 1,188 to 1,996 s each on 16 vCPUs (AMD EPYC).", "r²SCAN relaxation of the stack in the DFT code, 10 runs (380 atoms): 210 to 514 s each on 16 vCPUs (Intel Xeon)."]}